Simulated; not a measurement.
{"formula": "KYMgBr6", "space_group": "P-31c", "property": "band gap under pressure", "method": {"name": "r²SCAN+rVV10, from cells of slightly less and more volume with the shape and atoms relaxed, at 0 K", "program": "dft", "known_error": "In our tests of r²SCAN on nine mostly stiff crystals without moments, the gap's dE/d ln V was on average 1.0 eV from the measured one and its dE/dP 7 meV per GPa, though a soft crystal's error per GPa can be many times that."}, "notes": ["The remaining notes are on the crystal's structure and ground state.", "The gap of a halide in r²SCAN+rVV10 is typically 25 to 35% too narrow, by our tests."], "caution": "Some of these results are doubtful; see the notes after them.", "structure": {"cell": {"a": 7.066, "c": 13.837}, "sites": [["K", "2b", 0, 0, 0], ["Y", "2c", "1/3", "2/3", 0.25], ["Mg", "2d", "2/3", "1/3", 0.25], ["Br", "12i", 0.0123, 0.3757, 0.6363]], "relaxed_in": "r²SCAN+rVV10", "starting_structure": "a calculated one from the Alexandria database"}, "values": {"gap_slope_with_pressure_meV_per_GPa": -29.3, "gap_slope_with_log_volume_eV": 0.46, "least_direct_gap_slope_with_log_volume_eV": 0.25, "hydrostatic_bulk_modulus_GPa": 15.6}, "ground_state": {"method": "r²SCAN+rVV10", "program": "dft", "energy_above_hull_meV_per_atom": 21, "band_gap_eV": 4.76, "magnetic_order": "none"}, "notes_on_the_results": {"notes": ["With 2% less and more volume (steps of 0.02 in ln V), and the shape and atoms relaxed, the pressure changes by +0.35 and −0.28 GPa, which is a bulk modulus of 15.6 GPa. Each 1% of volume changes a by 0.10% and c by 0.80%.", "The r²SCAN+rVV10 gap changes by −12 meV when squeezed and by +6 meV when stretched, so dE/d ln V is 0.46 eV and dE/dP is −29.3 meV per GPa. The two sides differ, so that slope is rough.", "The least direct gap changes by −6 meV when squeezed and by +4 meV when stretched, so its dE/d ln V is 0.25 eV and its dE/dP is −16.0 meV per GPa.", "A slope of under 1 eV in the volume is within the method's error, so even its sign is unsure."]}, "run_times": {"this_property": ["r²SCAN+rVV10 relaxation in a fixed cell, 7 runs (18 atoms, 75 k-points): from 7 s (1 step) to 19 s (3 steps) on 16 vCPUs (Intel Xeon), summing to 87 s.", "r²SCAN+rVV10 single point with band energies, 3 runs (18 atoms, 32 k-points): from 5 s to 9 s (both of those: bands at 19 k-points) on 16 vCPUs, summing to 21 s.", "Together these used 29 vCPU-minutes."]}}